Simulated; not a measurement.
{"formula": "CsZnH3", "space_group": "P2_1/c", "property": "spin–orbit splittings at the band edges", "method": {"name": "r²SCAN with spin–orbit coupling", "program": "dft", "known_error": "In our tests on 11 semiconductors with no atom heavier than tellurium, r²SCAN's split-off energies were typically 5% under the measured ones (in Carrier and Wei, arXiv:cond-mat/0403409), while its gaps are usually too narrow, and its spin splittings have had only one test against measurement (Sakano et al., arXiv:1205.3005)."}, "notes": ["The bands, and so the gap, were made self-consistent with spin–orbit coupling, with no atom moved.", "The crystal has an inversion, which with time reversal keeps every level twofold, so no band's spins are split.", "Coordinates of k are in the reciprocal axes of the conventional cell.", "The remaining notes are on the crystal's structure and ground state.", "The gap in r²SCAN is typically 20 to 30% too narrow, by our tests."], "values": {"r²SCAN_gap_without_the_coupling_eV": 3.97, "r²SCAN_gap_with_the_coupling_eV": 3.97, "valence_top_at": "zone-boundary point k = (0.5, 0, 0)", "conduction_bottom_at": "zone-boundary point k = (0.5, 0, 0)", "valence_spin_splitting_meV": 0, "valence_spin_splitting_coefficient_α_eV_Å": 0, "conduction_spin_splitting_meV": 0, "conduction_spin_splitting_coefficient_α_eV_Å": 0}, "structure": {"cell": {"a": 6.742, "b": 5.517, "c": 12.015, "beta": 116.36}, "sites": [["Cs", "4e", 0.2255, 0.2459, 0.181], ["Zn", "4e", 0.3703, 0.6774, 0.968], ["H", "4e", 0.2746, 0.7348, 0.5614], ["H", "4e", 0.2759, 0.7302, 0.3277], ["H", "4e", 0.346, 0.1456, 0.461]], "relaxed_in": "r²SCAN", "starting_structure": "a calculated one from the Alexandria database"}, "ground_state": {"method": "r²SCAN", "program": "dft", "energy_above_hull_meV_per_atom": 0, "magnetic_order": "none"}, "notes_on_the_results": {"notes": ["Without the coupling, neither edge is a threefold level that lies clear of the other bands, so no split-off energy is given."]}, "run_times": {"this_property": ["r²SCAN+SOC single point with band energies (20 atoms, 24 k-points, with a search for the band edges over many further k-points): 12 s on 16 vCPUs (AMD EPYC)."]}}